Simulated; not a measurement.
{"formula": "TlTmS2", "space_group": "R-3m", "property": "Seebeck coefficient against doping and temperature", "of": {"carriers": "electrons"}, "method": {"name": "Boltzmann equation at a constant relaxation time, on HSE06's bands without spin–orbit coupling, as our own script fitted them to its levels and r²SCAN's", "program": "Our DFT code and BoltzTraP2 26.3.1", "known_error": "In our only tests with gaps over 1 eV in r²SCAN, on three oxides and TiCoSb, whose gaps reach 2.2 eV, it fell short of all 14 measured coefficients, typically by a third. Those tests were with spin–orbit coupling."}, "notes": ["BoltzTraP2 interpolated the bands from 208 k-points that symmetry leaves distinct, and misses further points near the edges by about 1 meV.", "Each mass is that of one parabolic band with as many electrons and the same conductivity or Seebeck coefficient.", "The values without an axis are for grains of all orientations side by side.", "While one sign of carrier conducts, the coefficient depends on how the relaxation time changes with energy, and not on its length. The second set of values has scattering in proportion to the density of states, which in doped crystals missed measurements by more, nearly always falling short, and sometimes had the wrong sign.", "The highest power factor is sought among the dopings of 10¹⁷ to 10²¹ per cm³ that give the coefficient the carriers' own sign, and leave the Fermi level within 0.5 eV of the gap.", "Doping only moves the Fermi level in the static crystal's bands, which is crude at 10²¹ per cm³. Phonon drag and polarons are left out, and whether the crystal can be so doped or so heated isn't calculated.", "The remaining notes are on the crystal's structure and ground state.", "Tm is calculated as trivalent, with its 4f electrons held in the core, so their moment and levels are left out. Its PAW file is pslibrary's, regenerated with an added f projector that was set by agreement with VASP.", "Tm's empty 4f level may really lie below the conduction band, and narrow the gap.", "The gap in r²SCAN+rVV10 is typically 20 to 30% too narrow, by our tests.", "With spin–orbit coupling a gap in r²SCAN+rVV10 is usually too narrow, so it needn't be nearer the real one than the gap without.", "The ground state's values with spin–orbit coupling are our DFT code's without it, plus the changes that VASP finds in r²SCAN, since our DFT code can't add it with our PAW files that hold 4f electrons in the core."], "caution": "Some of these results are doubtful; see the notes after them.", "values": {"net_doping_per_cm3": [1e+18, 1e+19, 1e+20, 1e+21], "seebeck_coefficient_microvolt_per_K": {"300 K": [-566, -368, -180, -49], "600 K": [-651, -453, -258, -92], "900 K": [-701, -503, -306, -127]}, "seebeck_coefficient_with_scattering_by_density_of_states_microvolt_per_K": {"300 K": [-524, -328, -147, -33], "600 K": [-611, -413, -221, -61], "900 K": [-657, -459, -263, -85]}, "seebeck_coefficient_by_axis_microvolt_per_K": {"a": {"300 K": [-571, -374, -185, -53], "600 K": [-659, -461, -266, -99], "900 K": [-712, -514, -317, -138]}, "c": {"300 K": [-559, -362, -173, -42], "600 K": [-640, -442, -247, -78], "900 K": [-684, -485, -288, -104]}}, "conductivity_over_relaxation_time_1e18_per_ohm_m_s": {"300 K": [0.036, 0.36, 3.6, 38], "600 K": [0.037, 0.37, 3.7, 37], "900 K": [0.037, 0.37, 3.7, 36]}, "conductivity_over_relaxation_time_by_axis_1e18_per_ohm_m_s": {"a": {"300 K": [0.03, 0.3, 3.1, 36], "600 K": [0.032, 0.32, 3.3, 36], "900 K": [0.034, 0.34, 3.4, 36]}, "c": {"300 K": [0.047, 0.47, 4.7, 42], "600 K": [0.045, 0.45, 4.5, 40], "900 K": [0.042, 0.42, 4.2, 37]}}, "fermi_level_above_the_conduction_band_bottom_eV": {"300 K": [-0.1, -0.04, 0.03, 0.22], "600 K": [-0.26, -0.14, -0.01, 0.21], "900 K": [-0.44, -0.26, -0.07, 0.19]}, "conductivity_mass_in_electron_masses": {"300 K": [0.79, 0.79, 0.78, 0.74], "600 K": [0.77, 0.77, 0.77, 0.75], "900 K": [0.77, 0.77, 0.77, 0.77]}, "seebeck_mass_in_electron_masses": {"300 K": [1.8, 1.8, 1.7, 1.6], "600 K": [1.7, 1.7, 1.7, 1.6], "900 K": [1.7, 1.7, 1.7, 1.6]}, "highest_power_factor_over_relaxation_time_1e10_W_per_m_K2_s": {"300 K": 12, "600 K": 34, "900 K": 59}, "doping_at_that_power_factor_per_cm3": {"300 K": 2e+20, "600 K": 5e+20, "900 K": 8e+20}, "seebeck_coefficient_at_that_power_factor_microvolt_per_K": {"300 K": -133, "600 K": -134, "900 K": -142}, "gap_of_these_bands_eV": 1.86}, "structure": {"cell": {"a": 3.925, "c": 22.396}, "sites": [["Tl", "3a", 0, 0, 0], ["Tm", "3b", 0, 0, 0.5], ["S", "6c", 0, 0, 0.2323]], "relaxed_in": "r²SCAN+rVV10", "starting_structure": "a calculated one from the Materials Project"}, "ground_state": {"method": "r²SCAN+rVV10", "program": "our DFT code", "energy_above_hull_meV_per_atom": 0, "magnetic_order_without_4f_moments": "none"}, "notes_on_the_results": {"notes": ["The bands are r²SCAN's, corrected by a fit to HSE06's own levels at 58 k-points. Near the edges the fit misses a point that is left out of it by about 1 meV, on average.", "The bands have a gap of 1.86 eV, against a gap of 1.58 eV in r²SCAN. The 4f electrons of Tm are held in the core. That leaves out their moments, which would scatter the carriers, and their levels, which may lie in the gap and trap them.", "Within 0.3 eV of their bottom, the conduction bands have minima at the zone-boundary point k = (0, 0.5, 1) (3 valleys). Here k is in the reciprocal axes of the conventional cell. Valleys with a barrier of under 15 meV between them count as one.", "These bands leave out spin–orbit coupling, which our DFT code can't give with the PAW files that we made to hold 4f in the core. It would change the coefficient wherever it splits or moves a band's edge. In VASP's r²SCAN, the bands have a gap of 1.47 eV with it, and a gap of 1.58 eV without.", "The remaining notes are on the crystal's structure and ground state.", "The ground state's band edges weren't searched for again with spin–orbit coupling, so its gap with that may be too wide."]}, "run_times": {"this_property": ["Our DFT code, r²SCAN single point, 2 runs (4 atoms): 5 s (100 k-points) and 7 s (400 k-points) on 4 vCPUs (AMD EPYC).", "Our DFT code, r²SCAN single point with band energies, 9 runs (4 atoms, 100 k-points): from 5 s (bands at 12 k-points) to 10 s (bands at 116 k-points) on 4 vCPUs (AMD EPYC), summing to 59 s.", "Gaussian-process model of a hybrid's correction to the bands, 3 runs: 1 s each on 4 vCPUs (Intel Xeon), summing to 3 s.", "Our DFT code, HSE06 single point with band energies, 2 runs (4 atoms, 50 k-points, light settings): 48 s (bands at 20 k-points) and 74 s (bands at 28 k-points) on 16 vCPUs (AMD EPYC).", "BoltzTraP2, band interpolation and Boltzmann transport (4 atoms, 3 bands, 208 irreducible k-points): 12 s on 4 vCPUs (Intel Xeon).", "BoltzTraP2, band interpolation and search for valleys (4 atoms, 3 bands, 208 irreducible k-points): 10 s on 4 vCPUs (Intel Xeon).", "Together these used 39 vCPU-minutes."]}}